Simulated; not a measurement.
{"fragment": "IrCl(CO)3", "formula": "IrC3O3Cl", "covered_by": "Zn*, 16 in the cell, or 15.5 a nm²", "face": "Ir(111)", "about": "Part of a network of reactions for the thermal atomic layer deposition of Ir on itself. The slab was cut from the crystal at rev-vdW-DF2's lattice (a = 3.859 Å), and is 11.1 Å thick, with its lowest 67% of atoms held. In rev-vdW-DF2's tests of this slab with Cl, CO and an adatom, a finer k-mesh than the energies' moved an energy of adsorption by up to 0.02 eV (1.0%), a wider cell (where the site was the same) by 0.05 eV (2.3%), and more held layers by 0.06 eV (2.9%), where the percentages are of those energies' mean size.", "method": "Plane-wave PAW DFT in our DFT code. rev-vdW-DF2 made the structures and vibrations, from starts that learned potentials proposed, and r²SCAN+rVV10, optB88-vdW and RPBE are single points on those structures. optB88-vdW is close kin to rev-vdW-DF2, so their agreement shows little. RPBE has no dispersion, so it binds large fragments too weakly, to the slab and to each other. A star marks what is adsorbed. Energies are electronic, with no zero-point energy unless they say so. PET-MAD ran with D3 dispersion. The slab is Ir96, with its lowest 64 atoms held, in a cell of 1.03 nm² by 35 Å, with a dipole correction. Its k-mesh is 2×2 shifted for structures and 3×3 shifted for energies, which are extrapolated from a Gaussian smearing of 0.2 eV. Each energy had a search for lower electronic states. rev-vdW-DF2's also tested for a magnet, and the other methods have spin only where it found one. In a bond or a structure the slab's atoms are marked (s) and the layer's (l), and z is from the slab's highest atom under the layer alone. Atoms count as bonded within 1.22 times the sum of their covalent radii plus 0.1 Å, and hollows of different stacking aren't told apart. Wavenumbers are with the slab held still, so by the reduced mass the stretch of a bond to one of its atoms is too low, by up to about half where that atom is much the lighter. The layer is held still too, so the stretch of a heavy atom's bond to one of its light atoms can be several times too low. The layer serves as the surface. Its atoms stay near their places in the lowest arrangement found in which all touch the slab, and none of the slab's moves by over about 1.8 Å. Each energy is taken against that layer alone. Whatever the equation names is added to the whole layer. Whether such a layer would form, or last at a process's temperature, isn't tested here.", "the_layer_alone_in_rev-vdW-DF2": {"copies_by_their_bonds": {"Zn to 3 Ir": 16}, "contacts_of_bonding_length_between_copies": {"Zn–Zn": 48}}, "known_errors": ["Against 9 binding energies of H, O and small molecules on Ru, Rh and Ir, derived from measurements, the mean absolute error was 0.33 eV (29% of the mean size) in rev-vdW-DF2, 0.49 (43%) in r²SCAN+rVV10, 0.33 (29%) in optB88-vdW and 0.29 (25%) in RPBE. In rev-vdW-DF2, all of them were too strong. RPBE's error is mostly that of NH₃ and two alkanes, which it binds too weakly or not at all. In rev-vdW-DF2, 7 differences between them of over 0.2 eV (0.61 on average) were 25% off, and 100% had the right sign. So rev-vdW-DF2 missed our pass mark (0.2 eV and 25%, with differences under 50% off and 85% right in sign). Trends between faces are barely tested. No measured case had a halogen, a precursor or a large ligand, or was on Mo or a compound.", "In all 26 whole reactions that were checked against tabulated enthalpies (of metal halides, carbonyls and RuO₄), all four methods put the way from the gaseous precursor to the film too far uphill, by a mean 1.6 to 1.9 eV a molecule (47% to 57% of the mean size). Their spread doesn't show this error, and how it's shared among the steps is unknown.", "That check is of clean faces. Among spectators only two values were checked, water's binding among O on Ru and CO's barrier to burning among O on Rh (with 0.44 of a layer, against the measured 0.5), and the mean absolute error was 0.18 eV (20% of the mean size) in rev-vdW-DF2, 0.33 (37%) in r²SCAN+rVV10, 0.18 (21%) in optB88-vdW and 0.27 (30%) in RPBE. These are too few for a pass.", "A lower arrangement may exist. A fragment that is no step's reactant has seldom had such a start.", "Of 161 random states and tops on covered faces, a search twice as long from another seed found one lower by over 0.1 eV for 29 (18%), by 1.12 eV at most, and only a higher one for 25. It found one for 1 of the 2 that had none.", "In 14 random cases with no spin in the narrower cells, VASP's r²SCAN+rVV10 gave the saddles' heights over their two ends within 0.008 eV of this program's on average (1.0% of their mean size), and 0.04 eV at worst."], "search": "The learned potential PET-MAD relaxed 112 starts, and then 96 changes to the lowest. The starts brought the free molecule down onto the layer, so a lower form may lie behind a barrier. Another learned potential relaxed the lowest again, with more starts. DFT relaxed 5 of the proposed structures.", "reaction": "IrCl(CO)3(g) → IrCl(CO)3*", "its_energy_eV": {"covered": {"rev-vdW-DF2": -1.39, "r²SCAN+rVV10": -1.82, "optB88-vdW": -1.44, "RPBE": -0.06, "range": "1.76 eV, 149% of their mean size (0.43 eV without RPBE)", "signs": "agree"}, "clean": {"rev-vdW-DF2": -3.33, "r²SCAN+rVV10": -3.95, "optB88-vdW": -3.24, "RPBE": -1.56}}, "rise_from_the_clean_face_eV": {"rev-vdW-DF2": 1.94, "r²SCAN+rVV10": 2.13, "optB88-vdW": 1.8, "RPBE": 1.5, "range": "0.63 eV, 34% of their mean size (0.33 eV without RPBE)", "signs": "agree"}, "in_rev-vdW-DF2": {"bonded": "Ir to 2 Zn; Cl to 1 Zn", "bonded_on_the_clean_face": "Ir to 3 Ir; C to 1 Ir (×2); Cl to 1 Ir", "bonds_to_the_slab_Å": {"Ir1–Zn(l)": [2.78, 2.78], "Cl8–Zn(l)": [2.41]}, "own_bonds_Å": {"Ir1–C2": 1.93, "C2–O3": 1.15, "Ir1–C4": 1.93, "C4–O5": 1.15, "Ir1–C6": 1.87, "C6–O7": 1.16, "Ir1–Cl8": 2.48}, "bader_charge_e": -0.55, "bader_charges_e": {"Ir1": 0.42, "C2": 0.94, "O3": -1.09, "C4": 0.94, "O5": -1.09, "C6": 0.93, "O7": -1.09, "Cl8": -0.5}, "work_function_eV": {"the_layer_alone": 4.69, "with_it": 4.76}, "wavenumbers_cm-1": "26 30 37 54 61 70 81 91 109 117 172 234 332 363 373 413 435 480 507 522 522 1978 1987 2033", "structure_Å": "Ir1 0.00 0.00 4.56; C2 -1.05 -1.46 5.27; O3 -1.68 -2.30 5.74; C4 0.72 1.64 5.27; O5 1.12 2.61 5.75; C6 1.60 -0.91 4.89; O7 2.53 -1.44 5.33; Cl8 -2.15 1.23 4.53; Zn(l) 0.34 1.44 2.20; Zn(l) -1.07 -1.01 2.20; Zn(l) -2.52 1.46 2.16"}, "notes": ["IrCl(CO)3* is bound differently on the clean face (Ir to 3 Ir; C to 1 Ir (×2); Cl to 1 Ir), so the two faces' values are of unlike states."], "doubts": ["Some of these results are doubtful; see the notes after them."], "notes_on_the_results": {"doubts": ["On PET-MAD 79 of 112 starts of IrCl(CO)3* broke up, so it may split as it lands. Its state is only the lowest that stayed whole.", "On PET-MAD 22 of 64 starts of IrCl(CO)3* on the clean face broke up, so it may split as it lands. Its state is only the lowest that stayed whole."]}, "run_times": ["a search for a fragment's layers with the learned potential PET-MAD (118 atoms): 1,803 s on 16 vCPUs (AMD EPYC).", "anneals by molecular dynamics, and relaxations with a learned potential, and not DFT (112 atoms): 116 s on one shared H100.", "relaxations with a learned potential, and not DFT, 2 runs (112 to 120 atoms): 1 to 16 s each on one shared H100.", "rev-vdW-DF2 relaxation of a slab in our DFT code, 7 runs (112 to 120 atoms): 71 to 1,209 s each on 16 vCPUs (AMD EPYC).", "rev-vdW-DF2 single point on a slab in our DFT code, with a search for lower electronic states, 4 runs (112 to 120 atoms): 210 to 3,698 s each on 16 vCPUs (AMD EPYC, Intel Xeon).", "a search for a fragment's poses with the learned potential PET-MAD (120 atoms): 1,700 s on 16 vCPUs (Intel Xeon).", "r²SCAN+rVV10 single point on a slab in our DFT code, with a search for lower electronic states, 2 runs (112 to 120 atoms): 299 to 427 s each on 16 vCPUs (AMD EPYC).", "optB88-vdW single point on a slab in our DFT code, with a search for lower electronic states, 2 runs (112 to 120 atoms): 106 to 651 s each on 16 vCPUs (AMD EPYC, Intel Xeon).", "RPBE single point on a slab in our DFT code, with a search for lower electronic states, 2 runs (112 to 120 atoms): 96 to 289 s each on 16 vCPUs (AMD EPYC, Intel Xeon).", "rev-vdW-DF2 force constants of an adsorbate by finite differences in our DFT code, 2 runs (120 atoms): 1,142 to 1,241 s each on 16 vCPUs (Intel Xeon)."]}